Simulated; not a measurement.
{"title": "On ScF₃(100) at its sixfold site, one Sc atom takes 3 Cl in exchange for the surface's halide", "sort": "ligand exchange", "process": "A model of a step in thermal atomic layer etching. Materials and reagents are varied systematically, so this pair needn't be a known or workable etch.", "surface": "ScF₃(100) at its sixfold site. The reacting atom is one of the top Sc atoms, chosen for its bonds to F. It starts with 6 F as neighbours, of which 1 F is terminal.", "notation": "Each energy is that of its equation's right side less the left, so it's negative where energy is released. What isn't in square brackets is a gas.", "series": [{"series": "On fluorides and fluorinated surfaces, a metal atom takes 3 Cl in exchange for the surface's halide", "what_changes": "the surface", "here": "ScF₃(100) at its sixfold site"}, {"series": "On ScF₃(100) at its sixfold site, one Sc atom takes 3 of an anionic ligand in exchange for the surface's halide", "what_changes": "the ligand", "here": "Cl"}, {"series": "On ScF₃(100) at its sixfold site, one Sc atom takes one Cl after another", "what_changes": "their number", "here": 3}, {"series": "On fluorides and fluorinated surfaces, a metal atom takes as many Cl as its valence", "what_changes": "the surface", "here": "ScF₃(100) at its sixfold site"}], "method": {"slab": "The slab was cut from the crystal, at r²SCAN+rVV10's lattice, as a stoichiometric and nonpolar one whose ending the learned potential PET-MAD chose. Both its sides were relaxed in r²SCAN+rVV10 before its lowest atoms were held. For this record DFT relaxed all but the 35 held atoms of the slab's 120 (Sc₃₀F₉₀), in a periodic cell of 12.72 by 12.72 Å at 90° (1.62 nm²) that is 32.5 Å high.", "dft": "Plane-wave PAW DFT in our DFT code, with a cutoff of 570 eV (around which the plane waves fade out), the Γ point alone, Gaussian smearing of 0.02 eV and a dipole correction. Each gas is one molecule in a box, at the same cutoff. Structures were converged on r²SCAN+rVV10's own forces, to 0.03 eV/Å unless a doubt says otherwise, by our optimiser, in which a learned potential only chooses the next point. Each energy is then a single point with a search for lower electronic states, magnetic ones included. The values in HSE06-D3(BJ), rev-vdW-DF2, RPBE and ωB97M-V are such single points on r²SCAN+rVV10's structures, and not those methods' own minima or saddles. RPBE has no dispersion term, so can put a state that dispersion binds, as it does a large adsorbed molecule, far too high.", "search": "Each changed surface was searched with the potential PET-MAD-S 1.6, learned from r²SCAN without spin, with D3(BJ) added, in 480 to 672 relaxations from random starts, short hot dynamics, ligands placed anew and hops of anions. Only forms in which every ligand is whole and bonded to the reacting atom, and no other metal atom has moved by over 1.6 Å, were counted. Those counts include a deeper search, from new starts and with more moves of anions, for the surface with 2 Cl on its Sc atom and 2 F fewer, the surface with 3 Cl on its Sc atom and 3 F fewer and the surface without its Sc atom and 3 F. The vacancy was also searched without the limit on moves, which gained 0.1 eV at most. Molecules' shapes and spins were searched with the learned potential OrbMol-v2. DFT relaxed the lowest one or few of each, and its own lowest is given. A lower form may exist.", "crystal": "The bulk crystal is ScF₃ in the space group Pm-3m, relaxed in r²SCAN+rVV10, with a 5×5×5 mesh of k-points."}, "known_errors": ["This sort missed our check against the temperatures at which chlorosilanes and TiCl₄ begin to etch fluoride powders, which tests only an order. Over 17 cases, the energy of an atom's whole removal from one flat face in r²SCAN+rVV10 put 28 of 38 like pairs (74%) in the measured order, where the mark was 75% and chance gives 50%. Those cases rest on seven slabs, and no other ligand or sort of surface was tested.", "A search with twice the effort and another seed led DFT to a form of one of the changed surfaces over 0.1 eV lower in 11 of 46 repeated cases (by up to 1.33 eV). Those repeats were made without any deeper search. On halides, slabs with 1.5 to 2.1 times the atoms changed 12 cases' energies by 0.076 eV on average (2.1% of their mean size), and by at most 0.22. VASP, on the same structures and where it found the same total moments, changed 26 cases' energies by 0.035 eV on average (1.3% of their mean size), and by at most 0.18. A finer k-mesh changed 24 cases' energies by 0.007 eV on average (0.2% of their mean size), and by at most 0.08.", "With two or more ligands on the atom, one search alone can miss a far lower form. ", "Molecules and crystals passed our check of the changes between like cases, against measured or tabulated enthalpies, which include the vibrations that these energies lack. r²SCAN+rVV10's mean errors, with their shares of the enthalpies' mean size, were 0.17 eV (5%) for 19 sublimations of halides, 0.10 eV (9%) for 13 gaseous dimers and adducts, 0.31 eV (33%) for 9 gas reactions that each exchange two to four F for Cl (half of it from InF₃ alone) and 0.33 eV (35%) for 4 reactions that form gaseous acetylacetonates. In the first two groups its values mostly lie above the enthalpies. On r²SCAN+rVV10's structures the four shares were 4, 8, 50 and 52% in HSE06-D3(BJ); 11, 10, 39 and 46% in rev-vdW-DF2; 43, 42, 41 and 53% in RPBE; 4, 5, 35 and 24% in ωB97M-V.", "Energies are electronic ones, extrapolated to no smearing, with no zero-point, thermal or entropy terms and no spin–orbit coupling. They hold for this slab and coverage, and the slab's size wasn't varied for this case.", "These are differences between minima. No barrier was calculated, nor any decomposition of the ligands, and each gas is the one written molecule, though some would condense or form larger ones."], "doubts": ["Some of these results are doubtful; see the notes after them."], "values": [{"quantity": "energy to take up the last ligand from its acid", "definition": "[the surface with 2 Cl on its Sc atom and 2 F fewer] + HCl → [the surface with 3 Cl on its Sc atom and 3 F fewer] + HF", "eV": {"r²SCAN+rVV10": 0.6, "HSE06-D3(BJ)": 0.51, "rev-vdW-DF2": 0.63, "RPBE": 0.86, "ωB97M-V": 0.65}, "agreement": "The 4 methods with dispersion agree on the sign, and span 0.14 eV, or 23% of r²SCAN+rVV10's value. RPBE, without dispersion, has the same sign as r²SCAN+rVV10."}, {"quantity": "energy for the atom to leave with its ligands", "definition": "[the surface with 3 Cl on its Sc atom and 3 F fewer] → [the surface without its Sc atom and 3 F] + ScCl₃", "eV": {"r²SCAN+rVV10": 4.28, "HSE06-D3(BJ)": 4.67, "rev-vdW-DF2": 3.89, "RPBE": 2.91, "ωB97M-V": 4.34}, "agreement": "The 4 methods with dispersion agree on the sign, and span 0.78 eV, or 18% of r²SCAN+rVV10's value. RPBE, without dispersion, has the same sign as r²SCAN+rVV10."}, {"quantity": "energy for the atom to leave as its plain halide", "definition": "[the starting surface] → [the surface without its Sc atom and 3 F] + ScF₃", "eV": {"r²SCAN+rVV10": 4.58, "HSE06-D3(BJ)": 5.08, "rev-vdW-DF2": 4.35, "RPBE": 4.2, "ωB97M-V": 4.59}, "agreement": "The 4 methods with dispersion agree on the sign, and span 0.73 eV, or 16% of r²SCAN+rVV10's value. RPBE, without dispersion, has the same sign as r²SCAN+rVV10."}, {"quantity": "energy of the whole removal from this site", "definition": "[the starting surface] + 3 HCl → [the surface without its Sc atom and 3 F] + ScCl₃ + 3 HF", "eV": {"r²SCAN+rVV10": 4.96, "HSE06-D3(BJ)": 5.3, "rev-vdW-DF2": 4.87, "RPBE": 4.7, "ωB97M-V": 5.0}, "agreement": "The 4 methods with dispersion agree on the sign, and span 0.43 eV, or 9% of r²SCAN+rVV10's value. RPBE, without dispersion, has the same sign as r²SCAN+rVV10."}, {"quantity": "energy of the whole removal from the bulk crystal", "definition": "[one Sc atom's share of the bulk crystal] + 3 HCl → ScCl₃ + 3 HF", "eV": {"r²SCAN+rVV10": 4.16, "HSE06-D3(BJ)": 3.92, "rev-vdW-DF2": 3.79, "RPBE": 2.99, "ωB97M-V": 4.2}, "agreement": "The 4 methods with dispersion agree on the sign, and span 0.41 eV, or 10% of r²SCAN+rVV10's value. RPBE, without dispersion, has the same sign as r²SCAN+rVV10."}, {"quantity": "energy to take up the last ligand from another reagent", "definition": "[the surface with 2 Cl on its Sc atom and 2 F fewer] + SiCl₄ → [the surface with 3 Cl on its Sc atom and 3 F fewer] + SiFCl₃", "eV": {"r²SCAN+rVV10": 0.06, "HSE06-D3(BJ)": 0.08, "rev-vdW-DF2": 0.16, "RPBE": 0.4, "ωB97M-V": 0.12}, "agreement": "The 4 methods with dispersion agree on the sign, and span 0.10 eV. RPBE, without dispersion, has the same sign as r²SCAN+rVV10."}, {"quantity": "energy of the whole removal from this site by that reagent", "definition": "[the starting surface] + 3 SiCl₄ → [the surface without its Sc atom and 3 F] + ScCl₃ + 3 SiFCl₃", "eV": {"r²SCAN+rVV10": 3.34, "HSE06-D3(BJ)": 4.0, "rev-vdW-DF2": 3.43, "RPBE": 3.32, "ωB97M-V": 3.44}, "agreement": "The 4 methods with dispersion agree on the sign, and span 0.66 eV, or 20% of r²SCAN+rVV10's value. RPBE, without dispersion, has the same sign as r²SCAN+rVV10."}], "notes": ["In the search for the surface with 3 Cl on its Sc atom and 3 F fewer, the learned potential met a form 0.41 eV below its own lowest, in which a ligand was no longer bonded to the reacting atom, and which DFT didn't calculate. That form was passed over, so the state may be metastable."], "states": {"about": "All of these are r²SCAN+rVV10's, unless a key names another method. An atom's number is its place in the cell, and a bonded neighbour is any atom within about 1.3 times the sum of the covalent radii. A slab's gap and edges are those of the whole thin slab at its k-points, surface states and underside included, so they aren't the material's own. Where a molecule has no bound empty level, its LUMO is a state of its box. The dipole is the whole cell's, and is positive where its positive end is on top. Numbers differ from state to state. Positions are those of the reacting atom, its ligands and their bonded neighbours, or of the atoms around a vacancy, with the vacuum along +z.", "each": [{"state": "the starting surface", "formula": "Sc₃₀F₉₀", "bonded_neighbours_Å": {"Sc30": "F115 1.83, F93 2.07, F106 2.07, F110 2.07, F92 2.07, F90 2.15"}, "bonds_that_tie_it_to_the_surface_Å": {"Sc30": [2.07, 2.07, 2.07, 2.07, 2.15]}, "bader_charges_e": {"Sc30": 2.25}, "gap_eV": {"r²SCAN+rVV10": 5.96, "HSE06-D3(BJ)": 7.66}, "band_edges_from_the_vacuum_eV": {"r²SCAN+rVV10": {"highest_filled": -10.08, "lowest_empty": -4.12}, "HSE06-D3(BJ)": {"highest_filled": -11.18, "lowest_empty": -3.52}}, "dipole_e_Å": 0.01, "positions_Å": "Sc30 0.02 -0.01 16.37; F90 0.09 -0.13 14.22; F92 -1.93 0.63 16.08; F93 -0.62 -1.97 16.28; F106 1.97 -0.67 16.30; F110 0.68 1.93 16.11; F115 -0.08 0.12 18.19"}, {"state": "the surface with 2 Cl on its Sc atom and 2 F fewer", "formula": "Sc₃₀Cl₂F₈₈", "other_starts_relaxed_by_dft_lie_higher_by_eV": [0.21, 0.28, 0.4, 0.59], "bonded_neighbours_Å": {"Sc30": "F90 2.02, F92 2.02, F113 2.03, F93 2.04, Cl119 2.53, Cl120 2.54"}, "bonds_that_tie_it_to_the_surface_Å": {"Sc30": [2.02, 2.02, 2.03, 2.04]}, "ligands'_bonds_to_metal_atoms_Å": ["Cl: Cl119–Sc23 2.62, Cl119–Sc30 2.53", "Cl: Cl120–Sc27 2.65, Cl120–Sc30 2.54"], "rise_from_its_starting_place_Å": -0.28, "bader_charges_e": {"Sc30": 2.21, "Cl119": -0.7, "Cl120": -0.73, "sum over the ligands": -1.43}, "gap_eV": {"r²SCAN+rVV10": 4.95, "HSE06-D3(BJ)": 6.27}, "dipole_e_Å": 0.41}, {"state": "the surface with 3 Cl on its Sc atom and 3 F fewer", "formula": "Sc₃₀Cl₃F₈₇", "other_starts_relaxed_by_dft_lie_higher_by_eV": [0.1, 0.12, 0.31, 0.34, 0.36, 0.37], "bonded_neighbours_Å": {"Sc30": "F93 1.99, F90 2.03, F92 2.03, Cl120 2.47, Cl118 2.51, Cl119 2.60"}, "bonds_that_tie_it_to_the_surface_Å": {"Sc30": [1.99, 2.03, 2.03]}, "ligands'_bonds_to_metal_atoms_Å": ["Cl: Cl118–Sc21 2.61, Cl118–Sc30 2.51", "Cl: Cl119–Sc29 2.48, Cl119–Sc30 2.60", "Cl: Cl120–Sc27 2.55, Cl120–Sc30 2.47"], "rise_from_its_starting_place_Å": -0.22, "bader_charges_e": {"Sc30": 2.17, "Cl118": -0.69, "Cl119": -0.71, "Cl120": -0.7, "sum over the ligands": -2.1}, "gap_eV": {"r²SCAN+rVV10": 4.67, "HSE06-D3(BJ)": 5.94}, "band_edges_from_the_vacuum_eV": {"r²SCAN+rVV10": {"highest_filled": -8.49, "lowest_empty": -3.82}, "HSE06-D3(BJ)": {"highest_filled": -9.16, "lowest_empty": -3.22}}, "dipole_e_Å": 0.37, "positions_Å": "Sc21 -1.27 -3.65 15.93; Sc27 4.48 -1.42 15.80; Sc29 1.35 3.99 15.95; Sc30 -0.12 -0.32 16.16; F90 0.26 0.32 14.27; F92 -1.97 0.52 16.14; F93 -0.71 -1.87 15.06; Cl118 -0.84 -1.99 17.89; Cl119 0.49 2.00 17.15; Cl120 2.19 -0.93 16.80"}, {"state": "HCl", "formula": "HCl", "bonded_neighbours_Å": {"H1": "Cl2 1.28"}, "bader_charges_e": {"H1": 0.29, "Cl2": -0.29}}, {"state": "HF", "formula": "HF", "bonded_neighbours_Å": {"H1": "F2 0.92"}, "bader_charges_e": {"H1": 0.72, "F2": -0.72}}, {"state": "the surface without its Sc atom and 3 F", "formula": "Sc₂₉F₈₇", "other_starts_relaxed_by_dft_lie_higher_by_eV": [0.13, 0.51, 0.78], "bonded_neighbours_Å": {"F88": "Sc20 1.85", "F90": "Sc23 2.02, Sc24 2.17", "F111": "Sc27 1.95, Sc17 2.05", "Sc27": "F111 1.95, F102 2.03, F103 2.04, F97 2.08, F108 2.09, F96 2.12", "Sc21": "F63 1.96, F104 2.03, F92 2.07, F105 2.10, F107 2.10, F91 2.10", "Sc28": "F110 1.83, F106 2.11, F83 2.11, F103 2.11, F99 2.13, F104 2.16", "Sc24": "F72 1.96, F108 2.04, F98 2.06, F91 2.09, F97 2.09, F90 2.17", "Sc17": "F51 1.96, F81 2.00, F82 2.02, F80 2.03, F73 2.05, F111 2.05"}, "gap_eV": {"r²SCAN+rVV10": 5.52, "HSE06-D3(BJ)": 7.12}, "dipole_e_Å": 1.14, "positions_Å": "Sc17 3.83 -1.26 11.92; Sc21 11.31 -4.97 15.66; Sc24 7.96 -2.74 15.91; Sc27 4.99 -1.30 15.62; Sc28 2.59 -4.58 16.35; F88 0.06 -0.02 14.17; F90 8.70 -0.74 16.27; F111 3.99 -1.08 13.96"}, {"state": "ScCl₃", "formula": "ScCl₃", "bonded_neighbours_Å": {"Sc1": "Cl3 2.27, Cl4 2.28, Cl2 2.28"}, "bader_charges_e": {"Sc1": 1.98, "Cl2": -0.66, "Cl3": -0.66, "Cl4": -0.66}, "homo_lumo_gap_eV": {"r²SCAN+rVV10": 4.29, "HSE06-D3(BJ)": 5.26}, "positions_Å": "Sc1 7.65 8.09 7.70; Cl2 9.84 8.27 7.10; Cl3 6.17 7.08 6.30; Cl4 6.94 8.92 9.69"}, {"state": "ScF₃", "formula": "ScF₃", "bonded_neighbours_Å": {"Sc1": "F3 1.84, F4 1.84, F2 1.84"}, "bader_charges_e": {"Sc1": 2.16, "F4": -0.72}}, {"state": "SiCl₄", "formula": "SiCl₄", "bonded_neighbours_Å": {"Si1": "Cl3 2.02, Cl2 2.02, Cl5 2.02, Cl4 2.02"}, "bader_charges_e": {"Si1": 3.03, "Cl5": -0.76}}, {"state": "SiFCl₃", "formula": "SiCl₃F", "bonded_neighbours_Å": {"Si1": "F2 1.57, Cl3 2.01, Cl4 2.01, Cl5 2.01"}, "bader_charges_e": {"Si1": 3.14, "F2": -0.86, "Cl5": -0.76}}]}, "notes_on_the_results": {"doubts": ["In the surface without its Sc atom and 3 F, 3 atoms that lay over 6 Å from the site have moved by over 0.9 Å, so its energy includes a wider rearrangement, and may depend on the cell.", "Against the bulk crystal the vacancy costs 0.81 eV in r²SCAN+rVV10 but 1.38 in HSE06-D3(BJ), so its form may be peculiar to the former."]}, "run_times": ["r²SCAN+rVV10 relaxation in our DFT code, with the learned potential PET-MAD choosing the steps, 23 runs (116 to 120 atoms): 50 to 182 s each on 16 vCPUs (AMD EPYC, Intel Xeon).", "r²SCAN+rVV10 single point in our DFT code, with a search for lower electronic states, 23 runs (116 to 120 atoms): 88 to 359 s each on 16 vCPUs (AMD EPYC, Intel Xeon).", "search for low forms with the learned potential PET-MAD and D3(BJ), 9 runs (116 to 120 atoms): 842 to 8,216 s each on 16 vCPUs (AMD EPYC, Intel Xeon).", "search for low forms with the learned potential PET-MAD and D3(BJ) (120 atoms): 2,358 s on 32 vCPUs (AMD EPYC).", "rev-vdW-DF2 single point in our DFT code, with a search for lower electronic states, 5 runs (116 to 120 atoms): 53 to 139 s each on 16 vCPUs (AMD EPYC, Intel Xeon).", "RPBE single point in our DFT code, with a search for lower electronic states, 5 runs (116 to 120 atoms): 38 to 118 s each on 16 vCPUs (AMD EPYC, Intel Xeon).", "HSE06-D3(BJ) single point in our DFT code, with a search for lower electronic states, 2 runs (120 atoms): 24 to 31 s each on one H100.", "ωB97M-V single point in our DFT code, with a search for lower electronic states, 2 runs (116 to 120 atoms): 48 to 54 s each on one H200.", "HSE06-D3(BJ) single point in our DFT code, with a search for lower electronic states, 2 runs (116 to 120 atoms): 559 to 1,107 s each on 16 vCPUs (Intel Xeon).", "ωB97M-V single point in our DFT code, with a search for lower electronic states, 2 runs (116 to 120 atoms): 2,511 to 3,811 s each on 16 vCPUs (Intel Xeon).", "ωB97M-V single point in our DFT code, with a search for lower electronic states (120 atoms): 70 s on one H100.", "search for a molecule's low forms with the learned potential OrbMol-v2, 6 runs (2 to 5 atoms): 9 to 18 s each on 8 vCPUs (AMD EPYC).", "r²SCAN+rVV10 relaxation of a molecule in our DFT code, with the learned potential OrbMol-v2 choosing the steps, 6 runs (2 to 5 atoms): 12 to 17 s each on 16 vCPUs (AMD EPYC).", "r²SCAN+rVV10 single point of a molecule in our DFT code, with a search for lower electronic states, 6 runs (2 to 5 atoms): 31 to 41 s each on 8 vCPUs (AMD EPYC).", "rev-vdW-DF2 single point of a molecule in our DFT code, with a search for lower electronic states, 6 runs (2 to 5 atoms): 18 to 26 s each on 8 vCPUs (AMD EPYC).", "RPBE single point of a molecule in our DFT code, with a search for lower electronic states, 6 runs (2 to 5 atoms): 9 to 12 s each on 8 vCPUs (AMD EPYC).", "HSE06-D3(BJ) single point of a molecule in our DFT code, with a search for lower electronic states, 6 runs (2 to 5 atoms): 17 to 28 s each on 8 vCPUs (AMD EPYC).", "ωB97M-V single point of a molecule in our DFT code, with a search for lower electronic states, 6 runs (2 to 5 atoms): 59 to 99 s each on 8 vCPUs (AMD EPYC).", "HSE06-D3(BJ) single point in our DFT code, with a search for lower electronic states (116 atoms): 19 s on one H200.", "r²SCAN+rVV10 single point of the bulk crystal in our DFT code, with a search for lower electronic states (4 atoms): 5 s on 16 vCPUs (AMD EPYC).", "rev-vdW-DF2 single point of the bulk crystal in our DFT code, with a search for lower electronic states (4 atoms): 4 s on 16 vCPUs (AMD EPYC).", "RPBE single point of the bulk crystal in our DFT code, with a search for lower electronic states (4 atoms): 5 s on 16 vCPUs (AMD EPYC).", "HSE06-D3(BJ) single point of the bulk crystal in our DFT code, with a search for lower electronic states (4 atoms): 13 s on one H200.", "ωB97M-V single point of the bulk crystal in our DFT code, with a search for lower electronic states (4 atoms): 16 s on one H200."]}